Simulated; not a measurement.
{"formula": "Sr2Zr3O8", "space_group": "C2/m", "property": "point defect", "of": {"defect": "interstitial O"}, "method": {"name": "HSE06 supercell at one k-point, with the atoms held where r²SCAN left them after a search in PBEsol, and corrected for its size", "program": "VASP 6.6.1, with our DFT code for the band gap and the permittivities, and pydefect 0.10.1 for the correction"}, "notes": ["Charges from +4 to −2 were calculated, in a supercell of 65 atoms whose images lie 10.0 Å apart. There, at one mean-value k-point, away from Γ, VASP relaxed 24 defect structures with PBEsol, and then, with r²SCAN, the best at each charge that the defect held. A relaxation stops, often at its first step in the second functional, once it is predicted to gain under 4 meV more in the first or 8 meV in the second, and that gain is counted. One that runs out of steps may have up to 50 meV left. The size correction (after Kumagai and Oba) uses a static permittivity of 9.8 to 19.8 by axis.", "Each charge's spin was chosen at a k-point that splits degenerate levels, and in PBEsol unless another came close there, so a higher one may be the true one. Only its likeliest places were calculated, so a lower one may have been missed. Only the nearest neighbours are listed, so longer bonds may be left out.", "The remaining notes are on the crystal's structure and ground state.", "The gap in r²SCAN is typically 20 to 30% too narrow, by our tests."], "caution": "Some of these results are doubtful; see the notes after them.", "values": {"host_band_gap_eV": 5.5, "stable_charges": [3, 2, 0, -2], "further_charges_may_be_stable": true, "transition_levels": [{"charges": "+3/+2", "above_valence_band_eV": 0.32, "below_conduction_band_eV": 5.18}, {"charges": "+2/0", "above_valence_band_eV": 0.96, "below_conduction_band_eV": 4.55}, {"charges": "0/-2", "above_valence_band_eV": 2.66, "below_conduction_band_eV": 2.85}]}, "structure": {"cell": {"a": 11.857, "b": 6.581, "c": 5.492, "beta": 110.93}, "sites": [["Sr", "4i", 0.2801, 0, 0.842], ["Zr", "2a", 0, 0, 0], ["Zr", "4h", 0, 0.2631, 0.5], ["O", "4i", 0.0966, 0, 0.4079], ["O", "4i", 0.3972, 0, 0.5465], ["O", "8j", 0.1037, 0.2163, 0.8916]], "relaxed_in": "r²SCAN", "starting_structure": "a guess, made by putting other elements into a structure that a learned potential had relaxed, and scaling its cell"}, "ground_state": {"method": "r²SCAN", "program": "our DFT code", "energy_above_hull_meV_per_atom": 62, "magnetic_order": "none"}, "notes_on_the_results": {"notes": ["VASP then ran HSE06 on seven of the defect's structures and on the perfect cell, with the atoms held. Those are the states that were stable in r²SCAN or might become so, and the hybrid hasn't tested any other charge. The valence-band top is the perfect cell's highest level, moved by r²SCAN's step from its k-point to the true top, and the gap of 5.5 eV is HSE06's by our DFT code.", "As the Fermi level rises through the gap, the defect's charge goes from +3 to +2, then 0, then −2. (+3/+2) lies 0.32 eV above the valence-band top and 5.18 eV below the conduction-band bottom. (+2/0) lies 0.96 eV above the valence-band top and 4.55 eV below the conduction-band bottom. It takes more than one electron at once, but there the charge +1 lies 0.01 eV higher, so near that a negative U isn't shown. (0/−2) lies 2.66 eV above the valence-band top and 2.85 eV below the conduction-band bottom. It takes more than one electron at once (negative U), and there the charge −1 lies 0.27 eV higher.", "Counting from the valence-band top, the study from r²SCAN's energies, in the same gap, has (+3/+2) at 0.35 eV; (+2/+1) at 0.80 eV; (+1/0) at 1.01 eV; (0/−2) at 2.55 eV.", "At a charge of −2, it has 2 Zr at 2.00 to 2.11 Å, 1 O at 2.42 Å and 2 Sr at 2.54 to 2.60 Å, and one O atom has moved 1.4 Å away from it. At a charge of 0, it has 1 O at 1.51 Å, and one O atom has moved 0.9 Å away from it. At a charge of +2, it has 2 O at 1.50 Å. At a charge of +3, with one unpaired electron and 94% of the atoms' spin on three O, it has 2 O at 1.37 Å.", "At a charge of +1, HSE06 leaves a force of 1.9 eV/Å, net of any in the perfect cell, on an atom of a localised state that misses being stable by 0.01 eV, so that state might gain up to some tenths of an eV by relaxing.", "In the study in r²SCAN, the last hole at a charge of +3 and +2 is bound hardly more deeply, if at all, than one that traps itself in the perfect crystal, which gains 0.77 eV with its self-interaction avoided. So it may belong or pass to the host, and those charges may not be stable. HSE06 often makes so wide a gap too narrow, by a few tenths of an eV or, in the widest, by over 2 eV, so levels may lie further from one edge or both than is given, and one just inside the true gap may be missed."], "on_the_method": {"known_error": "This sort of defect wasn't checked systematically, but donors' levels deeper than 0.1 eV were 0.3 eV from measured ones on average, and anion vacancies' 0.5 eV."}}, "run_times": {"this_property": ["Our DFT code, r²SCAN single point (13 atoms, 48 k-points): 6 s on 4 vCPUs (AMD EPYC).", "Our DFT code, HSE06 single point with band energies (13 atoms, 30 k-points, bands at 6 k-points): 82 s on 16 vCPUs (AMD EPYC).", "Our DFT code, r²SCAN single point with band energies (13 atoms, 100 k-points, bands at 4 k-points): 10 s on 4 vCPUs (AMD EPYC).", "Our DFT code, r²SCAN DFPT Γ-point phonons, permittivity and Born charges with their ground state (13 atoms, 48 k-points, further k-points of its own for the field's response): 20 s on 16 vCPUs (AMD EPYC).", "pydefect, finite-size charge corrections, 38 runs: 2 to 5 s each on 4 vCPUs (AMD EPYC), summing to 91 s.", "Its runs, timed or not, include those on the perfect crystal, and the semilocal search for the defect's structures."]}}